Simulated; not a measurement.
{"step": "Rh(CH2CHCH2)(CO)2* → Rh(CO)2* + CH2CHCH2*", "covered_by": "H*, 8 in the cell, or 7.9 a nm²", "face": "RhAl(110)", "about": "Part of a network of reactions for the thermal atomic layer deposition of RhAl on itself. The slab was cut from the crystal at rev-vdW-DF2's lattice (a = 2.990 Å), and is 6.4 Å thick, with its lowest 50% of atoms held and Al and Rh outermost. In rev-vdW-DF2 it had the lowest surface energy of 8 endings of 5 low-index faces that aren't polar, each in its smallest cell, at chemical potentials midway between those of the film's equilibria with its two neighbouring solids. In rev-vdW-DF2's tests of this slab with Cl, CO and an adatom, a finer k-mesh than the energies' moved an energy of adsorption by up to 0.04 eV (2.3%), a wider cell (where the site was the same) by 0.009 eV (0.5%), and more held layers by 0.06 eV (3.7%), where the percentages are of those energies' mean size.", "method": "Plane-wave PAW DFT in our DFT code. rev-vdW-DF2 made the structures and vibrations, from starts that learned potentials proposed, and r²SCAN+rVV10, optB88-vdW and RPBE are single points on those structures. optB88-vdW is close kin to rev-vdW-DF2, so their agreement shows little. RPBE has no dispersion, so it binds large fragments too weakly, to the slab and to each other. A star marks what is adsorbed. Energies are electronic, with no zero-point energy unless they say so. PET-MAD ran with D3 dispersion. The slab is Al32Rh32, with its lowest 32 atoms held, in a cell of 1.01 nm² by 25 Å, with a dipole correction. Its k-mesh is 2×2 shifted for structures and 3×3 for energies, which are extrapolated from a Gaussian smearing of 0.2 eV. Each energy had a search for lower electronic states. rev-vdW-DF2's also tested for a magnet, and the other methods have spin only where it found one. In a bond or a structure the slab's atoms are marked (s) and the layer's (l), and z is from the slab's highest atom under the layer alone. Atoms count as bonded within 1.22 times the sum of their covalent radii plus 0.1 Å, and hollows of different stacking aren't told apart. Wavenumbers are with the slab held still, so by the reduced mass the stretch of a bond to one of its atoms is too low, by up to about half where that atom is much the lighter. The layer is held still too, so the stretch of a heavy atom's bond to one of its light atoms can be several times too low. The layer's copies are spectators, and whatever the equation names is added to them. Every structure has that same count, which stay whole on the slab but are arranged anew, and its energy is taken against the layer alone, as its own search arranged it, which needn't be the lowest way. What is added can squeeze the spectators into the rest of a small cell, which can cost more than on a wide face at this coverage. Only a metal atom that is added, bare or in a complex, may bond to spectators, and not if one of its ligands is their like. Any other bond to one counts as another species, and so as another step. Whether such a layer would form, or last at a process's temperature, isn't tested here. Each reactant and product is at its lowest found, in a cell of its own with the whole layer. But Rh(CH2CHCH2)(CO)2* was sought by landing the free molecule, so a lower form may lie behind a barrier. A path may pass through such a form, and the values still count from the given one.", "the_layer_alone_in_rev-vdW-DF2": {"copies_by_their_bonds": {"H to 1 Al and 2 Rh": 8}}, "search": "The learned potential PET-MAD began 32 scans, tried tops in 112 further arrangements of the spectators, and refined the lowest. DFT tried 1 of its lowest paths, and a lower one may exist. Moves between sites, of the spectators too, are taken to be faster than the step.", "known_errors": ["Against 15 barriers of small molecules on Ru, Rh, Ir and NiAl, derived from measurements (three are those of functionals that match molecular beams, one of them RPBE), the mean absolute error was 0.41 eV (46% of the mean size) in rev-vdW-DF2, 0.50 (55%) in r²SCAN+rVV10, 0.35 (39%) in optB88-vdW and 0.16 (18%) in RPBE. On average rev-vdW-DF2 put the 7 from the gas 0.56 eV (77%) too low, the 5 splittings on the surface 0.29 eV (31%) too low and the 3 recombinations 0.28 eV (22%) too high. In rev-vdW-DF2, 29 differences between them of over 0.2 eV (0.87 on average) were 58% off, and 86% had the right sign. So rev-vdW-DF2 missed our pass mark (0.2 eV and 25%, with differences under 50% off and 85% right in sign). RPBE met it. Trends between faces are barely tested. No measured case had a halogen, a precursor or a large ligand, or was on Mo or a silicide.", "In all 26 whole reactions that were checked against tabulated enthalpies (of metal halides, carbonyls and RuO₄), all four methods put the way from the gaseous precursor to the film too far uphill, by a mean 1.6 to 1.9 eV a molecule (47% to 57% of the mean size). Their spread doesn't show this error, and how it's shared among the steps is unknown.", "That check is of clean faces. Among spectators only two values were checked, water's binding among O on Ru and CO's barrier to burning among O on Rh (with 0.44 of a layer, against the measured 0.5), and the mean absolute error was 0.18 eV (20% of the mean size) in rev-vdW-DF2, 0.33 (37%) in r²SCAN+rVV10, 0.18 (21%) in optB88-vdW and 0.27 (30%) in RPBE. These are too few for a pass.", "A lower arrangement may exist. A fragment that is no step's reactant has seldom had such a start.", "Of 161 random states and tops on covered faces, a search twice as long from another seed found one lower by over 0.1 eV for 29 (18%), by 1.12 eV at most, and only a higher one for 25. It found one for 1 of the 2 that had none.", "In 14 random cases with no spin in the narrower cells, VASP's r²SCAN+rVV10 gave the saddles' heights over their two ends within 0.008 eV of this program's on average (1.0% of their mean size), and 0.04 eV at worst."], "outcome": "The top is a saddle that was converged on DFT's forces, with a negative curvature along its mode. DFT relaxations from its two sides gave the structures before and after it. Those could stop at 0.05 eV/Å, so either may be a shelf and no true minimum.", "top_above_the_reactants_eV": {"covered": {"rev-vdW-DF2": 1.88, "r²SCAN+rVV10": 2.07, "optB88-vdW": 1.72, "RPBE": 1.78, "range": "0.35 eV, 19% of their mean size (0.35 eV without RPBE)"}, "clean": {"rev-vdW-DF2": 0.53, "r²SCAN+rVV10": 0.51, "optB88-vdW": 0.51, "RPBE": 0.77}}, "top_above_the_free_molecule_eV": {"covered": {"rev-vdW-DF2": -0.35, "r²SCAN+rVV10": -0.51, "optB88-vdW": -0.51, "RPBE": 1.15, "range": "1.66 eV, 263% of their mean size (0.16 eV without RPBE)", "signs": "differ, but only by RPBE's"}, "clean": {"rev-vdW-DF2": -2.42, "r²SCAN+rVV10": -2.82, "optB88-vdW": -2.38, "RPBE": -0.69}}, "rise_of_the_top_from_the_clean_face_eV": {"rev-vdW-DF2": 2.07, "r²SCAN+rVV10": 2.31, "optB88-vdW": 1.87, "RPBE": 1.84, "range": "0.47 eV, 23% of their mean size (0.44 eV without RPBE)", "signs": "agree"}, "entrance": "PET-MAD pressed the molecule through the layer onto the slab and lifted it off in several ways, and DFT relaxed only the highest point of the lowest one or two, with the height of its centre held and springs that keep its bonds from stretching far, which can raise it. A point whose layer then moved by over 0.8 Å is passed over, so the easiest way in may be lower. It lay 3.7 Å from the slab, and at -0.39 eV against the free molecule in rev-vdW-DF2. So no clear barrier over the gas was seen, but the potential may hide one further in.", "rates": {"about": "By transition-state theory, at kT/h over the highest in free energy of the top and the two sides, with no tunnelling, diffusion or count of equivalent paths. Where two fragments meet, a constant is per site, and is to be multiplied by both coverages. The adsorbate's atoms vibrate harmonically on a rigid slab, with imaginary modes and those under 50 cm⁻¹ raised to that, which understates the entropy of what is loosely bound. They leave out the layer's own vibrations and the entropy of its arrangements. The products apart have no energy here, so no rise to them is counted.", "°C": [200, 300, 400], "forward": {"rev-vdW-DF2_zero_point_change_to_the_top_eV": -0.09, "rev-vdW-DF2_prefactor_over_the_top_at_300_°C_per_s": "1.4e+13", "log10_rate_constant_per_s": {"rev-vdW-DF2": [-6.1, -2.7, -0.3], "r²SCAN+rVV10": [-8.1, -4.3, -1.7], "optB88-vdW": [-4.4, -1.3, 0.9], "RPBE": [-5.0, -1.8, 0.5], "range": [3.7, 3.0, 2.6], "range_without_RPBE": [3.7, 3.0, 2.6]}}, "from_the_gas": {"about": "Of an ideal gas that is trapped at every collision, and then either leaves or takes this step, on 15 sites a nm². It assumes a free way to where the path begins, which may be a ready hole in the layer, so the real chance may be orders of magnitude lower.", "collisions_per_site_and_s_at_10_Pa": [5700.0, 5200.0, 4800.0], "log10_chance_per_collision_if_the_way_in_is_free": {"rev-vdW-DF2": [-1.8, -2.4, -2.8], "r²SCAN+rVV10": [-0.4, -1.0, -1.6], "optB88-vdW": [-0.4, -1.0, -1.6], "RPBE": [-17.8, -15.6, -14.0], "range": [17.4, 14.6, 12.4], "range_without_RPBE": [1.4, 1.4, 1.2]}}}, "in_rev-vdW-DF2": {"apart": {"Rh(CH2CHCH2)(CO)2*": "Rh to 1 Al and 2 Rh; C to 1 Rh (×2)"}, "along_the_path": {"before": {"eV_against_the_top_on_the_structures_mesh": -1.08, "parting_Rh1–C7_Å": 2.2, "bonded": "Rh to 1 Al and 2 Rh; C to 1 Al; C to 1 Rh (×2)"}, "top": {"eV_against_the_top_on_the_structures_mesh": 0.0, "parting_Rh1–C7_Å": 3.56, "bonded": "Rh to 1 Al and 2 Rh; C to 1 Al; C to 1 Rh (×2)"}, "after": {"eV_against_the_top_on_the_structures_mesh": -0.09, "parting_Rh1–C7_Å": 4.57, "bonded": "Rh to 1 Al and 2 Rh; C to 1 Al; C to 1 Rh (×2)"}}, "at_the_top": {"bonds_to_the_slab_Å": {"Rh1–Al(s)": [2.45], "Rh1–Rh(s)": [2.78, 2.82], "C2–Al(s)": [2.06], "C10–Rh(s)": [2.01], "C12–Rh(s)": [2.0]}, "own_bonds_Å": {"C2–C5": 1.48, "C5–C7": 1.34, "Rh1–C10": 1.97, "C10–O11": 1.19, "Rh1–C12": 1.99, "C12–O13": 1.19}, "bader_charge_e": -1.39, "bader_charges_e": {"Rh1": -0.11, "C2": -0.58, "C5": -0.02, "C7": -0.07, "C10": 0.79, "O11": -1.09, "C12": 0.77, "O13": -1.1}, "work_function_eV": {"the_layer_alone": 4.93, "with_it": 5.14}, "wavenumbers_cm-1": "90i 56 61 75 79 93 101 134 160 211 215 230 348 356 366 403 430 438 454 552 569 654 843 925 952 983 1037 1154 1267 1350 1394 1608 1758 1787 2750 2935 2949 3028 3109", "to_the_nearest_spectators_Å": ["C5–H(l) 2.73", "C2–H(l) 2.74", "O11–H(l) 3.09"], "structure_Å": "Rh1 0.00 0.00 2.12; C2 -0.49 -2.99 2.84; H3 -0.68 -1.93 3.16; H4 -1.33 -3.57 3.26; C5 0.81 -3.43 3.37; H6 0.99 -4.51 3.42; C7 1.81 -2.61 3.73; H8 2.78 -2.98 4.08; H9 1.69 -1.52 3.71; C10 -0.04 1.97 2.03; O11 -0.15 2.68 2.97; C12 -1.96 -0.26 1.95; O13 -2.73 -0.16 2.85; Al(s) 0.98 -0.65 -0.04; Rh(s) 0.11 1.89 0.02; Rh(s) -1.69 -0.62 0.00; Al(s) -0.68 -3.03 0.79; H(l) 1.37 -4.58 0.95; H(l) -2.60 -3.73 1.24; H(l) 1.00 4.95 1.21"}}, "notes_on_the_results": {"doubts": ["The top, with the layer, moves an atom of the slab by about 0.82 Å, so it doesn't simply lie on the face as that was cut."]}, "run_times": ["a search for a fragment's layers with the learned potential PET-MAD (88 atoms): 1,037 s on 16 vCPUs (AMD EPYC).", "anneals by molecular dynamics, and relaxations with a learned potential, and not DFT (72 atoms): 106 s on one shared H100.", "relaxations with a learned potential, and not DFT (72 atoms): 1 s on one shared H100.", "rev-vdW-DF2 relaxation of a slab in our DFT code, 5 runs (72 atoms): 29 to 131 s each on 16 vCPUs (AMD EPYC, Intel Xeon).", "rev-vdW-DF2 single point on a slab in our DFT code, with a search for lower electronic states, 4 runs (72 to 85 atoms): 13 to 237 s each on 16 vCPUs (AMD EPYC).", "a search for a fragment's poses with the learned potential PET-MAD (77 atoms): 790 s on 16 vCPUs (AMD EPYC).", "a search for a step's saddles with the learned potential PET-MAD, 2 runs (77 to 85 atoms): 1,242 to 2,026 s each on 16 vCPUs (AMD EPYC, Intel Xeon).", "a search for a fragment's poses among spectators with the learned potential PET-MAD (85 atoms): 592 s on 16 vCPUs (AMD EPYC).", "rev-vdW-DF2 search for a saddle and its ends in our DFT code, with the learned potential PET-MAD choosing the steps (85 atoms): 361 s on 16 vCPUs (AMD EPYC).", "r²SCAN+rVV10 single point on a slab in our DFT code, with a search for lower electronic states, 2 runs (72 to 85 atoms): 85 to 93 s each on 16 vCPUs (AMD EPYC).", "optB88-vdW single point on a slab in our DFT code, with a search for lower electronic states, 2 runs (72 to 85 atoms): 35 to 141 s each on 16 vCPUs (AMD EPYC, Intel Xeon).", "RPBE single point on a slab in our DFT code, with a search for lower electronic states, 2 runs (72 to 85 atoms): 35 to 78 s each on 16 vCPUs (Intel Xeon).", "rev-vdW-DF2 force constants of an adsorbate by finite differences in our DFT code, 3 runs (85 atoms): 335 to 472 s each on 16 vCPUs (AMD EPYC, Intel Xeon)."]}